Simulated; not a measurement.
{"material": "A free film of polar orthorhombic (Pca2₁) ZrO2 with (110) faces, 8 layers of cations thick, at its crystal's own lattice, with 2 × (H2O taken up) on each face of the cell", "series": ["A free film of polar orthorhombic (Pca2₁) ZrO2 with (110) faces, 8 layers of cations thick, at its crystal's own lattice, with both faces ended alike. What changes is the ending.", "A free film of a compound in the phase polar orthorhombic (Pca2₁) with (110) faces, 8 layers of cations thick, at its crystal's own lattice, with 2 × (H2O taken up) on each face of the cell. What changes is the compound.", "A free film of ZrO2 with faces that come from the fluorite cube's {110}, 8 layers of cations thick, at its crystal's own lattice, with 2 × (H2O taken up) on each face of the cell. What changes is the phase and its face.", "A free film of polar orthorhombic (Pca2₁) ZrO2 with (110) faces, 8 layers of cations thick, at its crystal's own lattice, with n × (H2O taken up) on each face of the cell. What changes is the number n."], "method": "Plane-wave PAW DFT in VASP 6.6.1, with static nuclei and a 600 eV cutoff, on a neutral periodic film of Zr16O36H8 with 14 Å of vacuum and a dipole correction. It was cut from the crystal's r²SCAN+rVV10 structure (indexed on a cell of 5.273, 5.062 and 5.085 Å at 90.0°, 90.0° and 90.0°), with a face of 5.085 × 7.310 Å at 90.0°. Energies are on a 2×1 k-mesh that is shifted off Γ. Levels are on a 2×2 one with Γ, which can miss a band's edge, and so are HSE06's energies, as differences from r²SCAN+rVV10's. One-shot HSE06 is HSE06's energy and levels on r²SCAN+rVV10's orbitals, without self-consistency. There is no vibrational energy, substrate or electrode. The learned potential PET-MAD, with an electrostatic term of ours, relaxed 543 arrangements of a face on 1 cut of the crystal, with the inside held, and then 46 whole films. It also relaxed 2 starts made from the forms that like films take at another thickness or strain, in a smaller cell or in a like compound. With steps from PET-MAD, r²SCAN+rVV10 relaxed 3 structures, and this is the lowest that keeps the phase. The others ended +0.02 and +0.10 eV from it. No larger cell was searched, and no other phase unless this film or a like one fell into it. Every atom was free, with no symmetry. The other functionals' values are single points on that structure and on its crystal's. By our own marks, a film keeps its phase if at most a twentieth of its middle layers' bonds break, as few are new, and as vectors they lie within 0.35 Å of the crystal's on average. A bond that moves by over 1.2 Å counts as broken.", "known_errors": ["r²SCAN+rVV10's adsorption energies of water, with no vibrations, against 10 heats measured on oxides' powders: 39% off on average (our mark is 25%), and 10 are too large in size; the changes between them are 59% off (mark 50%), and 26 of 33 go the right way. This missed our marks.", "r²SCAN+rVV10's adsorption energies of water and ammonia, with no vibrations, against 6 from thermal desorption off single faces of TiO2 and MgO: 24% off on average (our mark is 25%), and 5 are too large in size; the changes between them are 40% off (mark 50%), and 6 of 6 go the right way. This met our marks.", "r²SCAN+rVV10's surface energies with water, against 7 measured on powders: 62% off on average (our mark is 25%), and 0 are too large in size; the changes between them are 92% off (mark 50%), and 13 of 17 go the right way. This missed our marks.", "The crystals' ionisation energies in HSE06, one-shot or self-consistent, against 9 from photoemission on oxides and GaN: 7% off on average (our mark is 10%), and 3 are too large in size; the changes between them are 71% off (mark 50%), and 24 of 27 go the right way. This missed our marks.", "A search with twice the effort, from another seed, found a lower form, by over 0.02 J/m², in 3 of 34 films with an ending or moved ions that keep their phase. The largest gain was 0.09 J/m², or 8% of their mean surface energy.", "The records give the forms so found, but a film with no such start may have missed as much.", "With hydrogen on the faces, the levels depend on which of several nearly tied arrangements is lowest. In 33 of our first 94 watered films with several forms, those within 0.1 eV of each other differed by over 0.5 eV in the vacuum's step, and by up to 1.9 eV, or 30% of an ionisation energy.", "In PBEsol, Quantum ESPRESSO's energies for each area differ from VASP's by 1.1% on average, in 82 of our bare films.", "On average over the 319 of our bare ZrO2 films that had both, one-shot HSE06 differs from self-consistent HSE06 by 0.2% in the energy for each area, +0.05 eV (+0.6%) in the ionisation energy and +0.12 eV (+2.4%) in the gap."], "thickness_at_the_crystal's_density_nm": 1.46, "r²SCAN+rVV10_phase": "Of the 78 bonds that its middle has as cut, it has broken 0, and it has made 0 new. As vectors they lie 0.05 Å from the crystal's. The coordination there is 6.7. So it keeps its phase.", "energies": {"about": "The film's energy over that of its crystal and the gases, for the area of its two faces, so it's their mean. The cell takes up 4 H2O, as free molecules at 0 K.", "surface_energy_J_per_m2": {"r²SCAN+rVV10": 0.198, "r²SCAN": 0.075, "PBEsol": 0.071, "LDA": -0.016, "one-shot HSE06": 0.067}, "the_compound's_usual_phase": "monoclinic (P2₁/c)", "the_film's_energy_over_that_phase's_crystal_and_the_gases_meV_per_cation": {"r²SCAN+rVV10": 92.1, "r²SCAN": 71.6, "PBEsol": 72.8, "LDA": 35.4, "one-shot HSE06": 81.7}, "its_own_crystal's_part_of_that_meV_per_cation": {"r²SCAN+rVV10": 34.8, "r²SCAN": 50.0, "PBEsol": 52.3, "LDA": 40.1, "one-shot HSE06": 62.4}, "coverage": "5.38 × (H2O taken up) per nm²", "energy_of_the_change_from_the_bare_film_eV": {"for": "each (H2O taken up)", "r²SCAN+rVV10": -1.957, "r²SCAN": -1.832, "PBEsol": -1.689, "LDA": -2.017, "one-shot HSE06": -1.699, "methods_agree_on_the_sign": "yes"}}, "r²SCAN+rVV10_stress": {"about": "The film's stress beyond its crystal's, as the mean of its two faces. It's positive where a face would shrink, and x is along the cell's first axis.", "surface_stress_N_per_m": {"xx": -1.11, "yy": -0.93, "xy": 0.0}}, "r²SCAN+rVV10_polarisation": {"cations'_mean_shift_against_the_anions_along_x_y_and_the_normal_A": {"in_the_crystal": [-0.289, 0.0, 0.0], "in_the_film's_middle": [-0.276, 0.0, 0.0]}, "about_that_shift": "The film's is the crystal's, plus the mean change in each middle cation's offset from the centre of the 8 anions that are its nearest in the unstrained crystal.", "that_shift_in_the_middle_along_the_crystal's_as_percent_of_it": 95}, "levels_eV": {"the_top's_vacuum_over_the_bottom's": {"r²SCAN+rVV10": 0.01, "r²SCAN": 0.01, "PBEsol": 0.01, "LDA": 0.01}, "about_the_edges": "Against the vacuum beside each face. The film's own edges are its last filled and first empty levels, wherever in the film they lie. The crystal's edges are those of the bulk, placed by the mean potential at the middle layers' cations, so they leave out surface states and confinement.", "the_film's_own_edges": {"r²SCAN+rVV10": {"top": {"ionisation_energy": 6.73, "electron_affinity": 2.17}, "bottom": {"ionisation_energy": 6.73, "electron_affinity": 2.18}, "gap": 4.56}, "one-shot HSE06": {"top": {"ionisation_energy": 7.49, "electron_affinity": 1.71}, "bottom": {"ionisation_energy": 7.49, "electron_affinity": 1.71}, "gap": 5.78}}, "the_crystal's_edges": {"r²SCAN+rVV10": {"top": {"ionisation_energy": 6.67, "electron_affinity": 2.29}, "bottom": {"ionisation_energy": 6.67, "electron_affinity": 2.29}, "gap": 4.38}, "one-shot HSE06": {"top": {"ionisation_energy": 7.42, "electron_affinity": 1.81}, "bottom": {"ionisation_energy": 7.42, "electron_affinity": 1.81}, "gap": 5.61}}, "change_in_the_crystal's_ionisation_energy_from_the_bare_film_as_the_faces'_mean": {"r²SCAN+rVV10": 0.56, "one-shot HSE06": 0.57, "methods_agree_on_the_sign": "yes"}}, "r²SCAN+rVV10_structure": {"about": "Coordinations are Hoppe's effective ones, with their weighted bond lengths. An anion's charge is Bader's, with its hydrogens'. A face's anions are those down to 1.2 Å under its outer layer of cations.", "space_group_within_0.05_A": "P2_1", "its_cut_leaves_two_like_faces": true, "the_crystal": {"coordination": 6.8, "bond_A": 2.148, "bader_charge_e": 2.68, "anions": ["4 O on 3 cations at 2.12 Å, -1.33 e", "4 O on 4 cations at 2.19 Å, -1.35 e"]}, "layers_of_cations_from_the_top": {"coordination": [6.1, 6.5, 6.7, 6.7, 6.7, 6.7, 6.5, 6.1], "bond_A": [2.107, 2.134, 2.146, 2.145, 2.145, 2.146, 2.134, 2.107], "bader_charge_e": [2.68, 2.68, 2.68, 2.68, 2.68, 2.68, 2.68, 2.68]}, "spacings_between_them_A": [1.603, 2.038, 1.617, 2.042, 1.617, 2.038, 1.602], "their_changes_from_the_crystal's_percent": [0.1, -0.7, 1.0, -0.5, 1.0, -0.6, 0.1], "each_face's_anions_and_any_foreign_ones_inside": {"top": ["3 O on 3 cations at 2.10 Å, -1.32 e", "2 OH on 1 cation at 1.99 Å, -0.67 e", "1 OH on 2 cations at 2.19 Å, -0.70 e", "1 OH on 3 cations at 2.28 Å, -0.70 e"], "bottom": ["3 O on 3 cations at 2.10 Å, -1.32 e", "2 OH on 1 cation at 1.99 Å, -0.67 e", "1 OH on 2 cations at 2.19 Å, -0.70 e", "1 OH on 3 cations at 2.28 Å, -0.70 e"]}, "cell_A": [[5.085, 0.0, 0.0], [0.0, 7.31, 0.0], [0.0, 0.0, 32.1]], "fractional_positions": {"H": "0.7692 0.7558 0.7817; 0.6823 0.0955 0.7636; 0.3764 0.5172 0.7318; 0.2125 0.1182 0.7316; 0.7127 0.1276 0.2684; 0.8765 0.7287 0.2682; 0.1823 0.1502 0.2363; 0.2706 0.4900 0.2183", "O": "0.7719 0.8238 0.7562; 0.6463 0.2183 0.7536; 0.4889 0.5284 0.7078; 0.1291 0.1462 0.7054; 0.9789 0.5112 0.6953; 0.6178 0.0092 0.6788; 0.1170 0.8083 0.6651; 0.5052 0.3065 0.6405; 0.5973 0.6841 0.6370; 0.0060 0.2705 0.6360; 0.5046 0.0087 0.5918; 0.0988 0.6039 0.5913; 0.0041 0.9825 0.5870; 0.6050 0.4860 0.5645; 0.1083 0.2813 0.5494; 0.4987 0.7815 0.5267; 0.6093 0.1602 0.5231; 0.9987 0.7592 0.5220; 0.4988 0.4867 0.4780; 0.1093 0.0856 0.4769; 0.9987 0.4643 0.4733; 0.6084 0.9646 0.4506; 0.1046 0.7599 0.4354; 0.5041 0.2635 0.4130; 0.5986 0.6420 0.4086; 0.0044 0.2371 0.4082; 0.5063 0.9756 0.3640; 0.0971 0.5616 0.3630; 0.0054 0.9393 0.3594; 0.6172 0.4377 0.3348; 0.1179 0.2367 0.3212; 0.4790 0.7348 0.3047; 0.6294 0.0995 0.2946; 0.9889 0.7175 0.2922; 0.1463 0.0274 0.2464; 0.2721 0.4219 0.2438", "Zr": "0.7525 0.2773 0.6957; 0.7669 0.7604 0.6955; 0.2445 0.5282 0.6474; 0.2640 0.0485 0.6439; 0.7537 0.2410 0.5843; 0.7471 0.7559 0.5800; 0.2487 0.0119 0.5336; 0.2488 0.5271 0.5300; 0.7488 0.7188 0.4700; 0.7486 0.2339 0.4664; 0.2471 0.4898 0.4200; 0.2537 0.0049 0.4156; 0.7642 0.1975 0.3560; 0.7445 0.7179 0.3526; 0.2669 0.4855 0.3045; 0.2526 0.9685 0.3043"}}, "run_times": ["a crystal's r²SCAN+rVV10 relaxation in VASP, with steps from PET-MAD, 2 runs (12 atoms): 274 to 1,361 s each on 16 vCPUs (AMD EPYC).", "a search of the faces with the learned potential PET-MAD, 5 runs (48 to 60 atoms): 100 to 386 s each on 16 vCPUs (AMD EPYC, Intel Xeon).", "a film's r²SCAN+rVV10 relaxation in VASP, with steps from PET-MAD, 4 runs (48 to 60 atoms): 347 to 810 s each on 16 vCPUs (AMD EPYC).", "relaxations with the learned potential PET-MAD, 5 runs (48 to 60 atoms): 34 to 105 s each on 8 vCPUs (AMD EPYC, Intel Xeon).", "a film's single points in VASP, in r²SCAN+rVV10, r²SCAN, PBEsol and the LDA, with Bader's charges by critic2, 2 runs (48 to 60 atoms): 791 to 891 s each on 16 vCPUs (AMD EPYC).", "a film's one-shot HSE06 single point in VASP, after one in r²SCAN+rVV10, 2 runs (48 to 60 atoms): 756 to 918 s each on 16 vCPUs (AMD EPYC, Intel Xeon).", "a crystal's single points in VASP, in r²SCAN+rVV10, r²SCAN, PBEsol and the LDA, with Bader's charges by critic2 (12 atoms): 159 s on 8 vCPUs (AMD EPYC).", "a crystal's one-shot HSE06 single point in VASP, after one in r²SCAN+rVV10, 3 runs (12 atoms): 171 to 278 s each on 8 vCPUs (AMD EPYC).", "a crystal's single points in VASP, in r²SCAN+rVV10, r²SCAN, PBEsol and the LDA, with Bader's charges by critic2, 2 runs (12 atoms): 179 to 240 s each on 16 vCPUs (AMD EPYC).", "a film's HSE06 single point in VASP, after one in r²SCAN+rVV10 (48 atoms): 3,651 s on 32 vCPUs (AMD EPYC).", "a crystal's HSE06 single point in VASP, after one in r²SCAN+rVV10 (12 atoms): 888 s on 32 vCPUs (AMD EPYC).", "a molecule's r²SCAN+rVV10 relaxation in VASP, and its single points in the other functionals (3 atoms): 457 s on 16 vCPUs (AMD EPYC)."]}